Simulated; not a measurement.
{"formula": "BaSm2ZnO5", "space_group": "Pnma", "property": "formation and cohesive energy", "units": {"formation energy": "eV per atom"}, "notes": ["The measured volume is a single paper's, mostly at room temperature, and other papers' can differ from it by 1 or 2%.", "These energies are for 0 K, without zero-point motion, and without spin–orbit coupling unless their method names it.", "The starting structure is a measured one from the Crystallography Open Database, with 36 atoms in the primitive cell.", "Our PAW files hold the 4f electrons of Sm in the core, as those of a trivalent ion, so its 4f moments and levels are left out unless a method treats that shell by name.", "A method without structure_from relaxed the crystal itself. Its time sums all of its runs on this crystal, with any search of magnetic orders. A method with structure_from starts from that ground state, whose runs its time leaves out, and so does one with relaxed_again_from, which then relaxes the crystal by its own method. Runs on elements and free atoms, which many crystals share, are mostly left out too. Machines differ, so like runs' times can differ severalfold. K-points are counted before symmetry."], "calculated": {"the local density approximation": [{"method": "LDA", "program": "dft", "notes": ["Its PAW files were made for PBE, and in tests two programs' LDA formation energies typically differed by 0.01 eV per atom, and by 0.02 in oxides."], "values": {"formation energy": -3.145}, "volume_above_measured_percent": -5.2, "vCPU_hours": 0.37, "longest_run": "LDA relaxation (36 atoms, 16 k-points, 8 steps): 97 s on 4 vCPUs (AMD EPYC)"}], "GGAs": [{"method": "BLYP", "program": "dft", "values": {"formation energy": -2.893}, "volume_above_measured_percent": 6.1, "vCPU_hours": 0.37, "longest_run": "BLYP relaxation (36 atoms, 16 k-points, 7 steps): 1.7 min on 4 vCPUs (AMD EPYC)"}, {"method": "PBE", "program": "dft", "values": {"formation energy": -2.785}, "volume_above_measured_percent": 2.1, "vCPU_hours": 0.4, "longest_run": "PBE relaxation (36 atoms, 16 k-points, 7 steps): 1.9 min on 4 vCPUs (AMD EPYC)"}, {"method": "PBEsol", "program": "dft", "values": {"formation energy": -2.885}, "volume_above_measured_percent": -2.2, "vCPU_hours": 0.34, "longest_run": "PBEsol relaxation (36 atoms, 16 k-points, 7 steps): 95 s on 4 vCPUs (AMD EPYC)"}, {"method": "revPBE", "program": "dft", "values": {"formation energy": -2.632}, "volume_above_measured_percent": 4.4, "vCPU_hours": 0.35, "longest_run": "revPBE relaxation (36 atoms, 16 k-points, 7 steps): 98 s on 4 vCPUs (AMD EPYC)"}, {"method": "RPBE", "program": "dft", "values": {"formation energy": -2.616}, "volume_above_measured_percent": 5.3, "vCPU_hours": 0.36, "longest_run": "RPBE relaxation (36 atoms, 16 k-points, 7 steps): 99 s on 4 vCPUs (AMD EPYC)"}], "GGAs with dispersion forces": [{"method": "PBE+D3", "program": "dft", "values": {"formation energy": -2.879}, "volume_above_measured_percent": -0.2, "vCPU_hours": 0.4, "longest_run": "PBE+D3 relaxation (36 atoms, 16 k-points, 8 steps): 1.9 min on 4 vCPUs (AMD EPYC)"}, {"method": "revPBE+D3", "program": "dft", "values": {"formation energy": -2.808}, "volume_above_measured_percent": 0.1, "vCPU_hours": 0.4, "longest_run": "revPBE+D3 relaxation (36 atoms, 16 k-points, 8 steps): 1.7 min on 4 vCPUs (AMD EPYC)"}], "hybrid functionals": [{"method": "B3LYP", "program": "dft", "values": {"formation energy": -3.057}, "volume_above_measured_percent": 3.1, "vCPU_hours": 3.9, "longest_run": "B3LYP relaxation (36 atoms, 8 k-points, 8 steps): 9.3 min on 16 vCPUs (AMD EPYC)"}, {"method": "HSE06+D3", "program": "dft", "values": {"formation energy": -3.035}, "volume_above_measured_percent": -3.5, "vCPU_hours": 3.2, "longest_run": "HSE06+D3 relaxation (36 atoms, 8 k-points, 6 steps): 6.5 min on 16 vCPUs (AMD EPYC)"}, {"method": "HSEsol", "program": "dft", "values": {"formation energy": -3.01}, "volume_above_measured_percent": -3.2, "vCPU_hours": 3.9, "longest_run": "HSEsol relaxation (36 atoms, 8 k-points, 7 steps): 9.2 min on 16 vCPUs (AMD EPYC)"}, {"method": "r²SCAN0", "program": "dft", "values": {"formation energy": -3.133}, "volume_above_measured_percent": -1.4, "vCPU_hours": 3.7, "longest_run": "r²SCAN0 relaxation (36 atoms, 8 k-points, 6 steps): 8.2 min on 16 vCPUs (AMD EPYC)"}]}}